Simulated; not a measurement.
{"formula": "Rb2C6O4Br2·2H2O", "space_group": "P2_1/c", "property": "effective masses", "method": {"name": "r²SCAN+rVV10 without spin–orbit coupling or phonons, as the bare bands' conductivity masses, averaged over each edge's carriers at 300 K", "program": "The DFT code and BoltzTraP2 26.3.1"}, "notes": ["A carrier's mass is the harmonic mean over directions.", "The distance to the next band is the least at one k-point, among the states within 0.1 eV of the edge.", "Values are capped at 50 mₑ. A heavier mass is only rough, and the interpolation's noise can make it far too light.", "Coordinates of k are in the reciprocal axes of the conventional cell.", "The remaining notes are on the crystal's structure and ground state.", "The gap in r²SCAN+rVV10 is typically 20 to 30% too narrow, by our tests."], "caution": "Some of these results are doubtful; see the notes after them.", "values": {"electron_mass_mₑ": 12, "electron_masses_by_direction_mₑ": {"along a": 4.2, "normal to the ab plane": "over 50", "along b": "over 50"}, "electron_density_of_states_mass_mₑ": 11, "effective_density_of_conduction_states_at_300_K_per_cm3": 9.4e+20, "conduction_bottom_at": "Γ", "distance_to_the_next_conduction_band_eV": 0.0, "hole_mass_mₑ": 3.8, "hole_masses_by_direction_mₑ": {"along b": 1.4, "along a": 12, "normal to the ab plane": "over 50"}, "hole_density_of_states_mass_mₑ": 10, "effective_density_of_valence_states_at_300_K_per_cm3": 8.5e+20, "valence_top_at": "near k = (0.21, 0.44, −0.54)", "distance_to_the_next_valence_band_eV": 0.0}, "structure": {"cell": {"a": 3.899, "b": 9.417, "c": 15.184, "beta": 100.51}, "sites": [["Rb", "4e", 0.1274, 0.1624, 0.2989], ["H", "4e", 0.4936, 0.0715, 0.7547], ["H", "4e", 0.4042, 0.1436, 0.6615], ["C", "4e", 0.3748, 0.643, 0.4956], ["C", "4e", 0.3737, 0.5667, 0.5744], ["C", "4e", 0.4899, 0.5877, 0.4202], ["O", "4e", 0.2721, 0.6147, 0.6423], ["O", "4e", 0.344, 0.0629, 0.6954], ["O", "4e", 0.4904, 0.6524, 0.3487], ["Br", "4e", 0.2231, 0.6649, 0.9915]], "relaxed_in": "r²SCAN+rVV10", "starting_structure": "a measured one from the Crystallography Open Database"}, "ground_state": {"method": "r²SCAN+rVV10", "program": "dft", "energy_above_hull_meV_per_atom": 250, "magnetic_order": "none"}, "notes_on_the_results": {"notes": ["Electrons, whose edge lies at Γ: 4.25 mₑ along a, 150 normal to the ab plane and 300 along b, with a harmonic mean of 12.2. Their density-of-states mass, with all bands and valleys, is 11.2 mₑ. At the edge's own wavevector, the next band lies 0.02 eV higher. Among the states within 0.1 eV of the edge, that vertical distance falls to zero.", "Holes, whose edge lies at a point near k = (0.21, 0.44, −0.54): 1.42 mₑ along b, 12.3 along a and 720 normal to the ab plane, with a harmonic mean of 3.82. Their density-of-states mass, with all bands and valleys, is 10.5 mₑ. At the edge's own wavevector, the next band lies 0.01 eV lower. Among the states within 0.1 eV of the edge, that vertical distance falls to zero.", "The remaining notes are on the crystal's structure and ground state.", "Its volume ends 5% smaller than in the measured structure from which it began."], "on_the_method": {"known_error": "We have no test on bands as narrow as its electrons' and holes', whose masses depend strongly on the functional, and whose real carriers often hop as small polarons."}}, "run_times": {"this_property": ["r²SCAN+rVV10 single point with band energies, 6 runs (40 atoms, 20 k-points): from 9 s (bands at 1 k-point) to 53 s (bands at 320 k-points) on 16 vCPUs (AMD EPYC), summing to 3.1 min.", "BoltzTraP2, band interpolation and Boltzmann transport (40 atoms, 4 bands, 490 irreducible k-points): 3 s on 4 vCPUs (Intel Xeon).", "Together these used 50 vCPU-minutes."]}}